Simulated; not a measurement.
{"formula": "MnCo2", "space_group": "I4/mmm", "property": "magnetocrystalline anisotropy and orbital moments", "method": {"name": "r²SCAN with spin–orbit coupling, in the projected form, by second variation, summed by tetrahedra", "program": "dft", "known_error": "On 20 ferromagnetic metals in our tests, given their measured structures and orders, it had the measured easy direction for 16 and the anisotropy constant within a factor of two for 10, but another order can reverse its sign. r²SCAN has no unique form for spins that can tilt. On 60 random magnets with small cells, in the DFT code but with smearing, older PAW data and coarser k-meshes, the spin–orbit part in its multicollinear form, which we trust less, differed from the projected form's by a median of 21%, and had the other sign for 6. In the projected form, second variation came within 10% of self-consistent runs for 56 of the 58 of those that had both."}, "notes": ["These values belong to the calculated collinear order, which may well not be the real one, and another order would have others.", "The anisotropy is for 0 K, and includes the dipolar energy. We haven't tested the orbital moments against measurements.", "The remaining notes are on the crystal's structure and ground state.", "r²SCAN puts the magnetic metals Cr, Fe and Co too low in energy beside many of their compounds, so one that has been made can seem unstable, most of all where that element is among its competing phases.", "r²SCAN can give a metal moments that are too large, or that the real one lacks, and can choose the wrong order.", "r²SCAN's large moments on Mn made several metals' volumes over 5% too large in our tests."], "caution": "The crystal's structure or ground state is in some doubt; see the notes after the results.", "values": {"anisotropy_constant_MJ_per_m3": -0.72, "anisotropy_energy_meV_per_magnetic_atom": -0.053, "easy_plane_at_right_angles_to": "c", "direction_is_clear_of_the_k_point_error": true, "field_that_turns_it_out_of_the_plane_T": 0.77, "spin_magnetisation_T": 2.34, "orbital_moments_μB": {"spins along c": {"Mn": 0.014, "Co": 0.068}, "spins along a": {"Mn": 0.016, "Co": 0.069}}}, "structure": {"cell": {"a": 2.853, "c": 8.674}, "sites": [["Mn", "2a", 0, 0, 0], ["Co", "4e", 0, 0, 0.3243]], "relaxed_in": "r²SCAN", "starting_structure": "a calculated one from the Alexandria database"}, "ground_state": {"method": "r²SCAN", "program": "dft", "energy_above_hull_meV_per_atom": 13, "magnetic_order": "ferromagnetic"}, "notes_on_the_results": {"notes": ["Spin–orbit coupling is added to the collinear state by second variation. In r²SCAN the spin moments within atomic spheres are Mn 3.42, Co 1.98 μB. The magnetic atoms are taken to be those of Mn and Co.", "The spins lie in the plane at right angles to c. Along c they cost 0.053 meV per magnetic atom more, so K = −0.72 MJ/m³, to within about 0.01 from the k-points and how they are summed.", "In meV per magnetic atom, the energy along a less that along c is made of −0.051 from spin–orbit coupling in second variation with smearing, +0.000 from removing the smearing and −0.001 from the dipolar fields between the atoms (without a sample's shape). Half the change in each element's spin–orbit energy is Mn −0.018, Co −0.035. That splits what two elements cause together equally between them, and would add up to the first part if second order were exact.", "Orbital moments are means over a site's atoms, projected on orthogonalised (Löwdin) atomic orbitals, in second variation, and positive where parallel to the atom's spin.", "As a magnet it has no easy axis, and so no magnetic hardness.", "The dipolar part is summed over the spin density of the run without spin–orbit coupling. It leaves out each atom's field on itself, taking an atom to be all the points that lie nearest to it. With touching spheres as the atoms, it would be −0.002 meV per magnetic atom, in place of −0.001.", "In its projected form, r²SCAN sees the spin density only along the direction that is being tested, so a tilt of the spins away from that direction has no exchange field.", "The finest k-mesh has 9,000 points. The directions' energies are summed on it by tetrahedra, which have no smearing but converge more slowly with the k-mesh. The density, the spin and orbital moments and the elements' shares have a Gaussian smearing of 0.1 eV. The PAW data and the cutoff, of 561 eV, are the defaults of the DFT code.", "The remaining notes are on the crystal's structure and ground state.", "The crystal lies 13 meV per atom above another structure of this formula, one from our own calculations in space group Cmmm."]}, "run_times": {"this_property": ["r²SCAN single point (3 atoms, 1,125 k-points, spin-polarised): 9 s on 4 vCPUs (Intel Xeon).", "NumPy and SciPy, dipolar sum over the spin density: 1 s on 4 vCPUs (Intel Xeon).", "r²SCAN single point with force-theorem magnetic anisotropy, continued from the converged state (3 atoms, 1,125 k-points, 9,000-point k-mesh for the non-self-consistent bands, spin-polarised): 59 s on 4 vCPUs (Intel Xeon).", "Together these used 4.6 vCPU-minutes."]}}